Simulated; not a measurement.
{"formula": "NiSnBi", "space_group": "R-3m", "property": "orbital make-up of the electronic states", "method": {"name": "r²SCAN+rVV10, with Löwdin's projections of the states", "program": "our DFT code", "known_error": "In our tests on 61 crystals, our DFT code and VASP agreed within 0.05 eV on a centre and 1 point on a share nine times in ten, but another choice of orbitals often changes a share by 10 to 60% of itself, and typically moves a centre by 0.1 eV, or by 0.3 for an early metal's d and 0.7 for a metal's p."}, "notes": ["Our DFT code projects the states on free atoms' orbitals, made orthogonal by Löwdin's method, and our own script averages over energy, so counts and shares are approximate.", "A shell's centre is the mean energy of the middle 80% of its filled states, over all its element's atoms, and its marks are the means around their 10% and 90% points. Its count includes its share of the bonds, so a formally empty shell has one too.", "Energies are from the Fermi level, and states are counted down to −12 eV, or −17 for Sn 5s, Sn 5p, Bi 6s and Bi 6p. A shell may have gaps between its marks, so its centre is a mean and needn't be a level. Weight in a distant band can pull a mark far out, and the centre too.", "Densities of states are of both spins, and are converged to about 5%, except beside narrow peaks and in dips. Those at the Fermi level are averaged over about 0.1 eV, so beside a steep edge they take in its tail.", "The rest of the states lies in shells that aren't named, such as most elements' outer s, or in no orbital, as between the atoms. Most metals' empty p shells aren't projected on, so their neighbours' counts and shares take in part of that weight.", "These states are calculated without spin–orbit coupling, which would split Bi 6p and Sn 5p."], "structure": {"cell": {"a": 4.229, "c": 26.486}, "sites": [["Ni", "6c", 0, 0, 0.2314], ["Sn", "6c", 0, 0, 0.1307], ["Bi", "6c", 0, 0, 0.3862]], "relaxed_in": "r²SCAN+rVV10", "starting_structure": "a calculated one from the Alexandria database"}, "values": {"filled_shells": {"Ni 3d": {"electrons_per_atom": 8.9, "centre_eV": -2.05, "lower_mark_eV": -3.3, "upper_mark_eV": -1.1}, "Sn 5s": {"electrons_per_atom": 1.4, "centre_eV": -7.81, "lower_mark_eV": -10.7, "upper_mark_eV": -3.2}, "Sn 5p": {"electrons_per_atom": 2.7, "centre_eV": -3.87, "lower_mark_eV": null, "upper_mark_eV": -1.0}, "Bi 6s": {"electrons_per_atom": 1.9, "centre_eV": -10.89, "lower_mark_eV": -12.3, "upper_mark_eV": -5.4}, "Bi 6p": {"electrons_per_atom": 3.2, "centre_eV": -2.89, "lower_mark_eV": -6.3, "upper_mark_eV": -0.7}}, "states_at_the_fermi_level_per_eV_per_atom": 0.32, "mean_states_per_eV_per_atom_in_ranges_from_the_fermi_level": {"−1.5 to 0 eV": 0.68, "−0.3 to 0 eV": 0.35, "0 to 0.3 eV": 0.32, "0 to 1.5 eV": 0.39}, "shares_at_the_fermi_level_percent": {"Bi 6p": 40, "Ni 3d": 27, "Sn 5p": 20, "Sn 5s": 4, "Bi 6s": 2, "the rest": 7}, "states_at_the_fermi_level_per_eV_per_atom_of_its_element": {"Ni 3d": 0.26, "Sn 5s": 0.038, "Sn 5p": 0.2, "Bi 6s": 0.019, "Bi 6p": 0.39}}, "ground_state": {"method": "r²SCAN+rVV10", "program": "our DFT code", "energy_above_hull_meV_per_atom": 101, "magnetic_order": "none"}, "notes_on_the_results": {"notes": ["Part of Sn 5p lies far down, among the s bands, which pull its lower mark down to −9.2 eV, so that isn't given as a value.", "Within 1.5 eV of the Fermi level the density of states, per eV and atom and averaged over about 0.1 eV, is highest (1.32) at the lower end of that range. Within 1.5 eV of the Fermi level it is lowest (0.27) at +1.30 eV."]}, "run_times": {"this_property": ["Our DFT code, r²SCAN+rVV10 single point with density of states (6 atoms, 10×10×10 k-mesh, 18×18×18 k-mesh for the density of states): 68 s on 16 vCPUs (Intel Xeon)."]}}